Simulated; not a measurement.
{"formula": "NiAuF6", "space_group": "C2/c", "property": "effective masses", "method": {"name": "r²SCAN+U without spin–orbit coupling or phonons, as the bare bands' conductivity masses, averaged over each edge's carriers at 300 K", "program": "The DFT code and BoltzTraP2 26.3.1"}, "notes": ["A carrier's mass is the harmonic mean over directions.", "The distance to the next band is the least at one k-point, among the states within 0.1 eV of the edge.", "A density-of-states mass is that of one band with both spins which would hold as many carriers.", "Spin–orbit coupling on its heavy atoms can change the masses markedly.", "The moments are held in their order, which a real crystal may have lost at 300 K. Another order, even of nearly the same energy, can halve or double a heavy mass.", "Values are capped at 50 mₑ. A heavier mass is only rough, and the interpolation's noise can make it far too light.", "These masses can depend strongly on the U, and with the same U two codes differed by a quarter in one of our tests. Real carriers in such a crystal may hop as small polarons, which are left out.", "Coordinates of k are in the reciprocal axes of the conventional cell.", "The remaining notes are on the crystal's structure and ground state.", "r²SCAN+U can choose the wrong magnetic order, or give one to a crystal that really has none."], "caution": "Some of these results are doubtful; see the notes after them.", "values": {"electron_mass_mₑ": 2.1, "electron_masses_by_direction_mₑ": {"at 16° from [10−1]": 1.0, "at 19° from [101]": 2.9, "along b": 10}, "electron_density_of_states_mass_mₑ": 4.8, "effective_density_of_conduction_states_at_300_K_per_cm3": 2.6e+20, "conduction_bottom_at": "zone-boundary point k = (0.5, 0.5, 0)", "distance_to_the_next_conduction_band_of_its_spin_eV": 0.19, "distance_to_the_conduction_bottom_of_the_other_spin_eV": 0.02, "hole_mass_mₑ": 8.0, "hole_masses_by_direction_mₑ": {"at 4° from [10−1]": 3.6, "along b": 13, "at 30° from [101]": "over 50"}, "hole_density_of_states_mass_mₑ": 8.7, "effective_density_of_valence_states_at_300_K_per_cm3": 6.4e+20, "valence_top_at": "zone-boundary point k = (0, 1, 0)", "distance_to_the_next_valence_band_of_its_spin_eV": 0.0, "distance_to_the_valence_top_of_the_other_spin_eV": 0.76}, "structure": {"cell": {"a": 4.992, "b": 8.355, "c": 9.411, "beta": 93.05}, "sites": [["Ni", "4e", 0, 0.3372, 0.25], ["Au", "4a", 0, 0, 0], ["F", "8f", 0.1523, 0.1659, 0.1263], ["F", "8f", 0.1576, 0.4928, 0.1304], ["F", "8f", 0.1626, 0.1664, 0.6223]], "relaxed_in": "r²SCAN+U (U = 2.4 eV on Ni)", "starting_structure": "a calculated one from the Alexandria database"}, "ground_state": {"method": "r²SCAN+U", "program": "dft", "energy_above_hull_meV_per_atom": 54, "magnetic_order": "ferrimagnetic"}, "notes_on_the_results": {"notes": ["Holes, whose edge lies at the zone-boundary point k = (0, 1, 0): 3.56 mₑ at 4° from [10−1], 13.2 along b and 52 at 30° from [101], with a harmonic mean of 7.99. Their density-of-states mass, that of one band with both spins which would hold as many carriers as all their valleys do, is 8.70 mₑ. At the edge's own wavevector, the next band of its spin lies 0.22 eV lower. Among the states within 0.1 eV of the edge, that vertical distance falls to zero. The other spin's edge lies about 0.76 eV lower.", "HSE06 puts the valence top at Γ, so the holes' masses may differ from these.", "The gap of these bands, 0.87 eV, is well under HSE06's, 2.01, but HSE06 can overstate the gaps of such compounds, so either may be the nearer.", "The remaining notes are on the crystal's structure and ground state.", "The crystal's relaxation began in space group P-31c with 16 atoms in the primitive cell, and didn't keep that symmetry.", "The crystal has moments on Au, which has no U, and in our tests on such compounds the gap in r²SCAN+U was typically a third of HSE06's."], "on_the_method": {"known_error": "We have no test on magnets or on bands as narrow as its holes', whose masses depend strongly on the functional and the U, and whose real carriers often hop as small polarons."}}, "run_times": {"this_property": ["r²SCAN+U single point with band energies, 5 runs (16 atoms, 192 k-points, spin-polarised): from 21 s (bands at 84 k-points) to 54 s (bands at 320 k-points) on 16 vCPUs (AMD EPYC), summing to 3.2 min.", "BoltzTraP2, band interpolation and Boltzmann transport (16 atoms, 7 bands, 618 irreducible k-points): 8 s on 4 vCPUs (AMD EPYC).", "Together these used 51 vCPU-minutes."]}}